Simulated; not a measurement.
{"title": "Ligand's swap with surface hydrogen, on Si(100)-(2×1), with one H on each dimer atom: SiH₂(NHtBu)₂ swaps NHtBu for the hydrogen of Si–H", "sort": "ligand's swap with surface hydrogen", "process": "Steps of this sort occur in area-selective deposition. These molecules and this surface are one of many combinations that were calculated for comparison, and need not be a working process.", "equation": "Si–H* + SiH₂(NHtBu)₂ → Si–NHtBu* + SiH₃(NHtBu)", "notation": "A star marks what is bound to the surface. NHtBu is tert-butylamido.", "surface": "Si(100)-(2×1), with one H on each dimer atom", "molecules": ["SiH₂(NHtBu)₂, bis(tert-butylamino)silane (BTBAS)"], "series": [{"series": "on Si(100)-(2×1), with one H on each dimer atom: SiH₂L₂ swaps L for the hydrogen of Si–H", "what_changes": "the ligand L", "here": "NHtBu"}], "method": {"slab": "The slab was cut from the bulk crystal, with 7 atomic layers and an H-capped back. The lowest 2 layers and their H are held. The cell has r²SCAN+rVV10's own lattice constants. This is the flat monohydride, whereas a wafer that was last cleaned in HF is rougher and richer in H. For this record DFT relaxed all but the 32 held atoms of the slab's 80 (Si₅₆H₂₄), in a periodic cell of 10.87 by 10.87 Å at 90° (1.18 nm²) that is 30 Å high. Any DFT that went into making the slab beforehand, as for its lattice constants, was done in our DFT code, another plane-wave PAW code.", "dft": "Plane-wave PAW DFT in VASP 6.6.1, with a cutoff of 500 eV, a 2×2 mesh of k-points shifted from Γ by 0.5 and 0.5 of a step, Gaussian smearing of 0.01 eV and a dipole correction. Each gas is one molecule in a box, at the same cutoff. The PAW datasets are VASP's C_GW_new, H_GW, N_GW_new and Si, whose projectors are applied in real space on slabs. Structures were converged on r²SCAN+rVV10's own forces, to 0.03 eV/Å unless a doubt says otherwise, by our optimiser, in which a learned potential only chooses the next point. Each energy is then a single point from a fresh start, with its total moment held at a whole number. Where a closed shell on a slab had orbitals that polarise easily, or a narrow gap, a start with opposed moments was tried too, and a triplet if that won, if the gap was narrow or, in r²SCAN+rVV10, if one atom had filled and empty levels close together. A molecule with a small gap was tried at other total moments. Other methods began from r²SCAN+rVV10's moments, and on a slab kept an open shell's total. The lowest state is given, and that search can miss a lower one. The values in HSE06-D3(BJ), rev-vdW-DF2 and RPBE are such single points on r²SCAN+rVV10's structures, and not those methods' own minima or saddles. RPBE has no dispersion term, so can put a state that dispersion binds, as it does a large adsorbed molecule, far too high. Short launches in RPBE start each run, seed its spins, and print the charges of r²SCAN+rVV10's orbitals, which they then hold still. Their energies and forces, of which VASP can warn, aren't used.", "search": "Paths were searched with the potential PET-MAD (PET-MAD-S 1.6, learned from r²SCAN without spin), with D3(BJ) added. From 2 choices of reacting atoms it relaxed 224 poses with the bonds half made, tried to climb from 37 of them to saddles, and drove the bonds from 20 other starts, and found 19 paths, repeats included. A second learned potential made 159 further searches for saddles and relaxed 200 poses of the adsorbed gas. The path that is given began as the second potential's proposal. 8 of the lowest paths were then tried in DFT. The record gives one that runs downhill from the gas if there is one, and otherwise the lowest, preferring those without side reactions. Each saddle has a negative curvature in DFT, and was followed down on both sides. A lower path, or another reaction altogether, may exist. Any barrier between the gas and the path's start wasn't searched for in DFT.", "clusters": "A value “on a cluster” is the slab's in HSE06-D3(BJ), plus the named method's less HSE06-D3(BJ)'s on C8H32N2Si5, which is cut from each structure around the reacting atoms, with H on its 8 cut bonds. A gas is its own cluster. Those runs are PySCF's, all-electron and scalar-relativistic (X2C), with density fitting and no counterpoise correction. The functionals are in x2c-TZVPPall with added diffuse functions, and the VV10 and rVV10 terms are evaluated on densities that were converged without them. Whatever the cluster leaves out, such as most of a molecule's binding by dispersion, stays the hybrid's. As a test of the cut, the change from r²SCAN+rVV10 to HSE06-D3(BJ) in the barrier differs by 0.03 eV between cluster and slab, or 2% of that value. In six other cases, ωB97M-V's values on a cluster lay a mean 0.07 eV (6%) from its values on the whole slab in our DFT code, mostly binding more, and 0.19 eV (25%) for one adsorption.", "zero_point_terms": "They are harmonic, from the vibrations of 14 atoms at and around the reacting bonds, with all the others held. Each is for r²SCAN+rVV10's own states, and needn't suit a method whose value is between others. None is given for a value whose free molecule isn't wholly among those atoms. DFT's are from central differences of 0.03 Å, which soften the turning of an X–H, so that a free H₂'s or HF's reads up to about 200i cm⁻¹. "}, "known_errors": ["This sort of step hasn't been checked against measurements. Where 17 of our saddles' energies from the gas were set against experiments, mostly for small molecules on silicon and metals, r²SCAN+rVV10 was off by 0.38 eV on average (70% of their mean size), and too low in 16. On the same structures the error was 0.30 eV (55%) in rev-vdW-DF2, 0.28 eV (51%) in RPBE. These checks, and any counts of repeated searches, are from calculations in our DFT code, another code. On our DFT code's structures for 81 cases, VASP's barriers and energies differed from that code's by a mean 0.016 eV in r²SCAN+rVV10 (1.4% of their mean size), by 0.009 eV or less in HSE06-D3(BJ) and RPBE (under 1%), and by 0.031 eV in rev-vdW-DF2 (3%). In the 38 quickest of 64 cases that were repeated whole, r²SCAN+rVV10's values differed by a median 0.013 eV (1%). But three of those searches ended with another path or site, and had values up to fourfold, or 1.5 eV, apart.", "In 97 random steps of this kind, searched with one potential, a second search with twice the tries found a path more than 0.1 eV lower, or one with no barrier, in 16, where barriers averaged 0.9 eV. Three slower ones hadn't ended, and neither search can find a mechanism that wasn't among its routes.", "In our DFT code, a finer k-mesh moved barriers and reaction energies by under 0.01 eV on average (under 1%), and by 0.17 eV at most.", "Energies are electronic ones, extrapolated to no smearing, with no zero-point, thermal or entropy terms and no spin–orbit coupling. They hold for this slab and coverage, and the slab's size wasn't varied for this case."], "reacting_bonds": {"site_and_mechanism": "at a SiH bonded to three Si", "bonds_to_form": ["Si55–N103", "Si81–H79"], "bonds_to_break": ["Si55–H79"], "bonds_free_to_break_or_stay": ["Si81–N103"]}, "outcome": "One saddle was found on the path.", "values": [{"quantity": "barrier", "definition": "The energy of the saddle less that of the adsorbed complex. The path itself starts 0.11 eV above the latter, and no barrier between those two was calculated.", "eV": {"r²SCAN+rVV10": 1.45, "HSE06-D3(BJ)": 1.39, "rev-vdW-DF2": 1.36, "RPBE": 2.05, "ωB97M-V on a cluster": 1.53}, "agreement": "The slab's 3 methods with dispersion span 0.09 eV, or 6% of r²SCAN+rVV10's value.", "zero_point_term_to_add_eV": {"r²SCAN+rVV10": 0.01}}, {"quantity": "saddle's energy from the gas", "definition": "The energy of the saddle less that of the reactants apart. It's negative where the saddle lies below the gas's level.", "eV": {"r²SCAN+rVV10": 0.88, "HSE06-D3(BJ)": 0.68, "rev-vdW-DF2": 0.76, "RPBE": 2.43, "ωB97M-V on a cluster": 0.86}, "agreement": "The slab's 3 methods with dispersion agree on the sign, and span 0.20 eV, or 23% of r²SCAN+rVV10's value. RPBE, without dispersion, has the same sign as r²SCAN+rVV10."}, {"quantity": "reverse barrier", "definition": "The energy of the saddle less that of the path's end.", "eV": {"r²SCAN+rVV10": 1.22, "HSE06-D3(BJ)": 1.19, "rev-vdW-DF2": 1.19, "RPBE": 1.7, "ωB97M-V on a cluster": 1.3}, "agreement": "The slab's 3 methods with dispersion span 0.03 eV, or 2% of r²SCAN+rVV10's value.", "zero_point_term_to_add_eV": {"r²SCAN+rVV10": 0.03}}, {"quantity": "largest rise", "definition": "Each method's own largest rise from one state to a later one, between the reactants and the products, among the states that it calculated. In r²SCAN+rVV10 it's from the adsorbed complex to the saddle.", "eV": {"r²SCAN+rVV10": 1.45, "HSE06-D3(BJ)": 1.39, "rev-vdW-DF2": 1.36, "RPBE": 2.43, "ωB97M-V on a cluster": 1.53}, "agreement": "The slab's 3 methods with dispersion span 0.09 eV, or 6% of r²SCAN+rVV10's value.", "zero_point_term_to_add_eV": {"r²SCAN+rVV10": 0.01}}, {"quantity": "adsorption energy", "definition": "The energy of the adsorbed complex less that of the reactants apart. It's negative where the gas binds, before it reacts. Only places near the reacting sites were searched.", "eV": {"r²SCAN+rVV10": -0.57, "HSE06-D3(BJ)": -0.71, "rev-vdW-DF2": -0.6, "RPBE": 0.38, "ωB97M-V on a cluster": -0.67}, "agreement": "The slab's 3 methods with dispersion agree on the sign, and span 0.14 eV, or 25% of r²SCAN+rVV10's value. RPBE, without dispersion, has the opposite sign to r²SCAN+rVV10."}, {"quantity": "reaction energy", "definition": "The energy of the products apart less that of the reactants apart. It's negative where the step releases energy. The surface after was relaxed from this path's end, and may not be in its lowest form.", "eV": {"r²SCAN+rVV10": 0.07, "HSE06-D3(BJ)": 0.0, "rev-vdW-DF2": 0.01, "RPBE": 0.53, "ωB97M-V on a cluster": 0.03}, "agreement": "The slab's 3 methods with dispersion span 0.07 eV. RPBE, without dispersion, has the same sign as r²SCAN+rVV10."}, {"quantity": "reaction energy before anything leaves", "definition": "The energy of the path's end less that of the reactants apart.", "eV": {"r²SCAN+rVV10": -0.34, "HSE06-D3(BJ)": -0.5, "rev-vdW-DF2": -0.43, "RPBE": 0.72, "ωB97M-V on a cluster": -0.44}, "agreement": "The slab's 3 methods with dispersion agree on the sign, and span 0.16 eV, or 47% of r²SCAN+rVV10's value. RPBE, without dispersion, has the opposite sign to r²SCAN+rVV10."}, {"quantity": "desorption energy of what leaves", "definition": "The energy of the products apart less that of the path's end. It includes the surface's relaxation afterwards, and no barrier to it was searched for.", "eV": {"r²SCAN+rVV10": 0.41, "HSE06-D3(BJ)": 0.5, "rev-vdW-DF2": 0.43, "RPBE": -0.2, "ωB97M-V on a cluster": 0.47}, "agreement": "The slab's 3 methods with dispersion agree on the sign, and span 0.09 eV, or 22% of r²SCAN+rVV10's value. RPBE, without dispersion, has the opposite sign to r²SCAN+rVV10."}], "notes": ["A separate search over sites and conformers found no product of this equation alone that lies more than 0.05 eV below this path's.", "No rate is given, since the barrier or the vibrations that were calculated don't support one.", "HSE06-D3(BJ)'s exact exchange is on VASP's coarser grid (PRECFOCK = Fast). "], "states": {"about": "All of these are r²SCAN+rVV10's, unless a key names another method. An atom's number is its place in the cell, and a bonded neighbour is any atom within about 1.3 times the sum of the covalent radii, which at a saddle can be a mere contact. Energies count from the surface before the step, with any arriving gas far away. An imaginary wavenumber is from DFT's curvature along a direction that the optimiser's model gave, so its size is roughly a lower limit. Stiff vibrations are the harmonic ones above 1300 cm⁻¹, of the atoms around the reacting bonds alone. A slab's gap and edges are those of the whole thin slab at its k-points, surface states and underside included, so they aren't the material's own. Those points omit Γ, so they can overstate even the slab's gap, and serve only to compare states. Where a molecule has no bound empty level, its LUMO is a state of its box. The dipole is the whole cell's, and is positive where its positive end is on top. Bader's charges are left out where their basins were doubtful, and on a slab with covalent bonds between like atoms, where their signs can mislead. Hirshfeld's are on another scale, and are usually several times smaller. ", "in_order": [{"state": "the surface before the step", "is": "a minimum", "lengths_Å": {"Si55–H79": 1.49}, "stiff_vibrations_per_cm": [2152, 2159], "bonded_neighbours_Å": {"Si55": "H79 1.49, Si47 2.35, Si42 2.36, Si54 2.41", "H79": "Si55 1.49"}, "hirshfeld_charges_e": {"Si55": 0.07, "H79": -0.07}, "gap_eV": {"r²SCAN+rVV10": 1.69, "HSE06-D3(BJ)": 2.12}, "band_edges_from_the_vacuum_eV": {"r²SCAN+rVV10": {"highest_filled": -5.26, "lowest_empty": -3.56}, "HSE06-D3(BJ)": {"highest_filled": -5.5, "lowest_empty": -3.38}}, "dipole_e_Å": 0.04}, {"state": "the arriving gas", "is": "a molecule of SiC₈H₂₂N₂", "lengths_Å": {"Si81–N103": 1.72}, "stiff_vibrations_per_cm": [1345, 1380, 2179, 2208, 3523, 3541], "bonded_neighbours_Å": {"Si81": "H82 1.48, H83 1.49, N88 1.71, N103 1.72", "N103": "H113 1.01, C100 1.47, Si81 1.72"}, "hirshfeld_charges_e": {"Si81": 0.36, "N103": -0.24}, "homo_lumo_gap_eV": {"r²SCAN+rVV10": 5.12, "HSE06-D3(BJ)": 5.51}}, {"state": "the adsorbed complex", "is": "a minimum off the path, the lowest that was found with the gas whole, which may lie at another site", "energy_eV": -0.57, "lengths_Å": {"Si81–N103": 1.71, "H98–H74": 2.18, "H108–H74": 2.2}, "stiff_vibrations_per_cm": [1340, 1382, 2147, 2162, 2171, 2180, 3511, 3536], "bonded_neighbours_Å": {"H74": "Si50 1.49", "Si81": "H82 1.49, H83 1.49, N103 1.71, N88 1.72", "H98": "N88 1.01", "N103": "H113 1.01, C100 1.47, Si81 1.71", "H108": "C101 1.09"}, "hirshfeld_charges_e": {"H74": -0.06, "Si81": 0.36, "H98": 0.09, "N103": -0.23, "H108": 0.03}, "gap_eV": {"r²SCAN+rVV10": 1.69, "HSE06-D3(BJ)": 2.12}, "dipole_e_Å": 0.25}, {"state": "the path's start", "is": "a minimum", "energy_eV": -0.46, "lengths_Å": {"Si55–N103": 3.96, "Si81–H79": 3.14, "Si55–H79": 1.49, "Si81–N103": 1.71}}, {"state": "the saddle", "is": "a saddle", "energy_eV": 0.88, "lengths_Å": {"Si55–N103": 1.9, "Si81–H79": 1.7, "Si55–H79": 1.94, "Si81–N103": 1.97}, "angles_deg": {"H79–Si55–N103": 73, "Si81–N103–Si55": 99, "Si55–H79–Si81": 108, "N103–Si81–H79": 76}, "stiff_vibrations_per_cm": [1305, 1367, 1398, 2084, 2183, 2215, 3366, 3533], "bonded_neighbours_Å": {"Si55": "N103 1.90, Si47 2.40, Si54 2.41, Si42 2.47", "H79": "Si81 1.70", "Si81": "H82 1.48, H83 1.50, H79 1.70, N88 1.72, N103 1.97", "N103": "H113 1.03, C100 1.53, Si55 1.90, Si81 1.97"}, "hirshfeld_charges_e": {"Si55": 0.15, "H79": -0.11, "Si81": 0.29, "N103": -0.14}, "gap_eV": {"r²SCAN+rVV10": 1.66, "HSE06-D3(BJ)": 2.08}, "dipole_e_Å": 0.32}, {"state": "the path's end", "is": "a minimum", "energy_eV": -0.34, "lengths_Å": {"Si55–N103": 1.73, "Si81–H79": 1.49, "Si55–H79": 3.87, "Si81–N103": 4.45}, "stiff_vibrations_per_cm": [1328, 1372, 2135, 2153, 2200, 2205, 3498, 3519], "bonded_neighbours_Å": {"Si55": "N103 1.73, Si42 2.37, Si47 2.39, Si54 2.41", "H79": "Si81 1.49", "Si81": "H82 1.49, H79 1.49, H83 1.49, N88 1.71", "N103": "H113 1.01, C100 1.48, Si55 1.73"}, "hirshfeld_charges_e": {"Si55": 0.15, "H79": -0.08, "Si81": 0.33, "N103": -0.23}, "gap_eV": {"r²SCAN+rVV10": 1.63, "HSE06-D3(BJ)": 2.07}, "dipole_e_Å": 0.36}, {"state": "the surface after the step", "is": "a minimum", "lengths_Å": {"Si55–N103": 1.73}, "stiff_vibrations_per_cm": [1366, 2132, 3510], "bonded_neighbours_Å": {"Si55": "N103 1.73, Si42 2.37, Si47 2.39, Si54 2.40", "N103": "H113 1.01, C100 1.48, Si55 1.73"}, "hirshfeld_charges_e": {"Si55": 0.15, "N103": -0.23}, "gap_eV": {"r²SCAN+rVV10": 1.63, "HSE06-D3(BJ)": 2.07}, "band_edges_from_the_vacuum_eV": {"r²SCAN+rVV10": {"highest_filled": -4.79, "lowest_empty": -3.16}, "HSE06-D3(BJ)": {"highest_filled": -5.08, "lowest_empty": -3.01}}, "dipole_e_Å": 0.31}, {"state": "the leaving gas", "is": "a molecule of SiC₄H₁₃N", "lengths_Å": {"Si81–H79": 1.48}, "stiff_vibrations_per_cm": [1335, 2159, 2206, 2224, 3536], "bonded_neighbours_Å": {"H79": "Si81 1.48", "Si81": "H79 1.48, H82 1.48, H83 1.49, N88 1.72"}, "hirshfeld_charges_e": {"H79": -0.08, "Si81": 0.33}, "homo_lumo_gap_eV": {"r²SCAN+rVV10": 5.34, "HSE06-D3(BJ)": 5.75}}]}, "structures": {"about": "Positions in Å of the reacting groups and the atoms that hold them, with the vacuum along +z. The slab is periodic in its plane, so two bonded atoms may be printed a cell apart. The minima and saddles are r²SCAN+rVV10's.", "the path's start": "Si42 6.87 9.44 13.73; Si47 9.60 12.15 13.70; Si54 10.37 8.66 14.94; Si55 8.68 10.37 14.92; H79 8.32 10.76 16.31; Si81 8.34 9.02 18.92; H82 8.47 7.91 17.92; H83 8.28 8.41 20.27; C84 11.76 11.25 19.35; C85 10.87 10.08 19.79; C86 10.51 10.26 21.27; C87 11.63 8.76 19.60; N88 9.65 10.13 18.98; H89 12.68 11.28 19.94; H90 12.04 11.14 18.30; H91 11.24 12.20 19.47; H92 11.41 10.25 21.89; H93 10.00 11.21 21.42; H94 9.85 9.46 21.61; H95 12.55 8.74 20.19; H96 11.89 8.63 18.54; H97 11.01 7.92 19.90; H98 9.77 10.68 18.14; C99 4.80 10.98 18.33; C100 6.20 10.96 18.93; C101 6.12 10.87 20.45; C102 6.93 12.25 18.53; N103 6.89 9.78 18.41; H104 4.86 11.02 17.23; H105 4.24 10.08 18.61; H106 4.23 11.85 18.66; H107 5.59 9.97 20.76; H108 7.13 10.85 20.89; H109 5.60 11.74 20.86; H110 7.00 12.33 17.44; H111 7.94 12.26 18.95; H112 6.40 13.14 18.90; H113 6.50 9.44 17.54", "the saddle": "Si42 6.98 9.47 13.84; Si47 9.58 12.13 13.80; Si54 10.44 8.52 14.89; Si55 8.86 10.31 15.20; H79 10.33 10.86 16.34; Si81 9.92 10.45 17.93; H82 10.46 9.09 17.72; H83 9.24 10.21 19.25; C84 12.27 13.42 19.53; C85 11.33 12.24 19.74; C86 10.14 12.69 20.60; C87 12.08 11.11 20.45; N88 10.88 11.80 18.41; H89 12.65 13.80 20.48; H90 13.12 13.13 18.91; H91 11.75 14.24 19.02; H92 10.49 13.09 21.55; H93 9.58 13.47 20.08; H94 9.47 11.85 20.81; H95 12.45 11.44 21.43; H96 12.93 10.79 19.85; H97 11.42 10.25 20.60; H98 11.46 12.18 17.67; C99 5.86 11.17 16.67; C100 7.17 11.48 17.37; C101 6.92 11.42 18.88; C102 7.73 12.84 17.00; N103 8.20 10.41 16.97; H104 5.94 11.28 15.58; H105 5.53 10.15 16.89; H106 5.08 11.85 17.02; H107 6.68 10.40 19.21; H108 7.77 11.77 19.46; H109 6.06 12.06 19.10; H110 7.78 12.98 15.92; H111 8.73 12.99 17.42; H112 7.07 13.62 17.40; H113 7.75 9.52 17.20", "the path's end": "Si42 6.88 9.44 13.76; Si47 9.57 12.13 13.77; Si54 10.39 8.64 14.93; Si55 8.67 10.31 15.04; H79 11.18 11.12 17.87; Si81 12.15 11.16 18.99; H82 13.08 10.01 18.87; H83 11.40 10.96 20.26; C84 14.76 14.27 19.21; C85 13.82 13.29 19.90; C86 12.98 14.03 20.95; C87 14.62 12.18 20.58; N88 12.95 12.68 18.88; H89 15.42 14.76 19.93; H90 15.38 13.74 18.48; H91 14.20 15.04 18.68; H92 13.61 14.50 21.71; H93 12.39 14.82 20.47; H94 12.28 13.35 21.44; H95 15.31 12.61 21.32; H96 15.21 11.62 19.84; H97 13.97 11.48 21.11; H98 12.53 13.36 18.27; C99 6.04 11.11 16.96; C100 7.45 11.35 17.47; C101 7.53 10.98 18.95; C102 7.86 12.82 17.29; N103 8.38 10.46 16.74; H104 5.95 11.34 15.89; H105 5.75 10.07 17.11; H106 5.32 11.75 17.48; H107 7.23 9.94 19.10; H108 8.55 11.11 19.33; H109 6.87 11.62 19.54; H110 7.82 13.11 16.23; H111 8.88 12.98 17.65; H112 7.19 13.49 17.84; H113 9.21 10.27 17.29"}, "run_times": ["search for the step's paths with the learned potential PET-MAD and D3(BJ) (113 atoms): 6,821 s on 16 vCPUs (AMD EPYC).", "first guesses at the step's saddles with the learned potential PET-MAD and D3(BJ) (113 atoms): 548 s on 16 vCPUs (AMD EPYC).", "searches for saddles and their ends with a learned potential, and not DFT, 3 runs (113 atoms): 20 to 241 s each on one shared H100.", "relaxations with a learned potential, and not DFT, 2 runs (94 to 113 atoms): 18 to 31 s each on one shared H100.", "checks of the proposed structures with the learned potential PET-MAD and D3(BJ), 2 runs (113 atoms): 79 to 162 s each on 8 vCPUs (AMD EPYC).", "search for the lowest product with the learned potential PET-MAD and D3(BJ) (113 atoms): 383 s on 16 vCPUs (AMD EPYC).", "single points of a molecule or a capped cluster in HSE06-D3(BJ), ωB97M-V, r²SCAN+rVV10, in a triple-zeta basis, in PySCF, 3 runs (14 to 28 atoms): 55 to 230 s each on 8 vCPUs (AMD EPYC).", "single points of a molecule or a capped cluster in HSE06-D3(BJ), ωB97M-V, r²SCAN+rVV10, in a triple-zeta basis, in PySCF, 4 runs (33 to 47 atoms): 200 to 486 s each on 16 vCPUs (AMD EPYC, Intel Xeon)."]}